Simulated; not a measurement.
{"formula": "LiHo3Ge2O8F2", "space_group": "C2/c", "property": "point defect", "of": {"defect": "Cl on O's site", "site": ["O", "8f", 0.1556, 0.4313, 0.3665]}, "method": {"name": "DD-RSH-CAM supercell at one k-point, with the atoms held where r²SCAN left them after a search in PBEsol, and corrected for its size", "program": "VASP 6.6.1, with our DFT code for the band gap and the permittivities, and pydefect 0.10.1 for the correction", "known_error": "Seventeen donors' levels were 0.19 eV from measured ones on average, but the six deeper than 0.1 eV were 0.4 off and the worst 1.7."}, "notes": ["Only the nearest neighbours are listed, so longer bonds may be left out.", "In our tests on nine oxides of Zn, Cd or main-group metals, DD-RSH-CAM's gap was always wider than the measured one, by 0.7 eV on average. So this gap may be too wide, and levels may lie nearer one edge or both than is given.", "The remaining notes are on the crystal's structure and ground state.", "Ho is calculated as trivalent, with its 4f electrons held in the core, so their moment and levels are left out. Its PAW file is pslibrary's, regenerated with an added f projector that was set by agreement with VASP.", "The gap in r²SCAN is usually too narrow, but the 4f levels that are left out, above all Pr's and Tb's, can really lie inside a wide gap, and make the real one narrower still."], "caution": "Some of these results are doubtful; see the notes after them.", "structure": {"cell": {"a": 17.533, "b": 5.04, "c": 11.574, "beta": 130.71}, "sites": [["Li", "4c", 0.25, 0.25, 0], ["Ho", "4e", 0, 0.7104, 0.25], ["Ho", "8f", 0.1212, 0.2939, 0.1496], ["Ge", "8f", 0.1455, 0.2645, 0.4901], ["O", "8f", 0.0329, 0.4229, 0.4283], ["O", "8f", 0.1321, 0.0796, 0.9756], ["O", "8f", 0.1556, 0.4313, 0.3665], ["O", "8f", 0.2285, 0.4055, 0.6712], ["F", "8f", 0.0701, 0.0929, 0.6676]], "relaxed_in": "r²SCAN", "starting_structure": "a measured one from the Crystallography Open Database"}, "values": {"host_band_gap_eV": 8.1, "stable_charges": [1, -1], "transition_levels": [{"charges": "+1/-1", "above_valence_band_eV": 5.59, "below_conduction_band_eV": 2.51}]}, "ground_state": {"method": "r²SCAN", "program": "our DFT code", "energy_above_hull_meV_per_atom": 7, "magnetic_order_without_4f_moments": "none"}, "notes_on_the_results": {"notes": ["Charges from +1 to −1 were calculated, in a supercell of 96 atoms whose images lie 11.6 Å apart. There, at one mean-value k-point, away from Γ, VASP relaxed 13 defect structures with PBEsol, and then, with r²SCAN, the best at each charge that the defect held. A relaxation stops, often at its first step in the second functional, once it is predicted to gain under 4 meV more in the first or 8 meV in the second, and that gain is counted. One that runs out of steps may have up to 50 meV left. The size correction (after Kumagai and Oba) uses a static permittivity of 11.4 to 16.5 by axis. Of three sites it is on the one that is lowest at a charge of +1, by 0.18 and 0.29 eV in PBEsol. Its other charges were started only there, and on another site its levels may differ. Of the four sites that O has, only three were calculated.", "VASP then ran DD-RSH-CAM on three of the defect's structures and on the perfect cell, with the atoms held. Those are the states that were stable in r²SCAN or might become so, and the hybrid hasn't tested any other charge. The valence-band top is the perfect cell's highest level, moved by r²SCAN's step from its k-point to the true top, and the gap of 8.1 eV is DD-RSH-CAM's by our DFT code. The 4f electrons of Ho are held in the core, so any band edge, level or trapping that they would bring is left out. DD-RSH-CAM's share of exact exchange falls from 100% at short range to 30% at long range, which is the inverse of the crystal's electronic permittivity, and is half way between at 0.3 Å.", "As the Fermi level rises through the gap, the defect's charge goes from +1 to −1. (+1/−1) lies 5.59 eV above the valence-band top and 2.51 eV below the conduction-band bottom. It takes more than one electron at once (negative U), and there the charge 0 lies 0.32 eV higher.", "Counting from the valence-band top, the study from r²SCAN's energies, in HSE06's gap of 6.2 eV, has (+1/−1) at 4.09 eV. That puts (+1/−1) 2.09 eV below HSE06's conduction-band bottom.", "At a charge of +1, it has 2 Ge at 2.26 to 2.78 Å, 1 Li at 2.62 Å and 2 Ho at 2.69 to 2.81 Å, where O had 2 Ge at 1.76 to 2.89 Å, 1 Li at 2.09 Å and 2 Ho at 2.27 to 2.54 Å, and lies 0.4 Å off the site, and one Li atom has moved 1.4 Å away from the defect's site. At a charge of −1, it has 1 Li at 2.50 Å, 1 F at 2.67 Å, 4 Ho at 2.68 to 3.49 Å, 4 O at 2.73 to 2.91 Å and 2 Ge at 2.96 to 3.33 Å, where O had 2 Ge at 1.76 to 2.89 Å, 1 Li at 2.09 Å, 2 Ho at 2.27 to 2.54 Å and 2 O at 2.92 to 2.98 Å, and lies 1.5 Å off the site, and one Li atom has moved 1.2 Å off its site.", "At a charge of 0, DD-RSH-CAM leaves a force of 1.0 eV/Å, net of any in the perfect cell, on an atom of a localised state that misses being stable by 0.32 eV, so that state might gain up to some tenths of an eV by relaxing."]}, "run_times": {"this_property": ["Our DFT code, r²SCAN DFPT permittivity and Born charges with their ground state (32 atoms, 24 k-points, 24-point k-mesh for the field's response in a reduced basis): 3.9 min on 16 vCPUs (AMD EPYC).", "Our DFT code, RPA@r²SCAN dielectric matrix at one q-point with its ground state (32 atoms, 3 k-points, 1,617 empty bands, 150 eV screening cutoff): 1.8 min on 16 vCPUs (Intel Xeon).", "Our DFT code, DD-RSH-CAM single point (32 atoms, 24 k-points): 2.7 min on 16 vCPUs (AMD EPYC).", "Our DFT code, r²SCAN single point (32 atoms, 24 k-points): 35 s on 4 vCPUs (Intel Xeon).", "Our DFT code, HSE06 single point (32 atoms, 24 k-points): 2.0 min on 16 vCPUs (AMD EPYC).", "Our DFT code, r²SCAN single point with band energies (32 atoms, 72 k-points, bands at 4 k-points): 17 s on 16 vCPUs (Intel Xeon).", "Our DFT code, r²SCAN DFPT Γ-point phonons, permittivity and Born charges with their ground state (32 atoms, 24 k-points, 24-point k-mesh for the field's response in a reduced basis): 26 min on 16 vCPUs (Intel Xeon).", "pydefect, finite-size charge corrections, 14 runs: 2 to 3 s each on 4 vCPUs, summing to 30 s.", "Its runs, timed or not, include those on the perfect crystal, and the semilocal search for the defect's structures."]}}